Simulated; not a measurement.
{"material": "amorphous Si₅₀Ca₄₀P₁₀ oxide", "nominal_atomic_percent": {"Ca": 15.09, "O": 62.26, "P": 3.77, "Si": 18.87}, "how_its_cells_were_made": "The learned potential PET-MAD-S 1.6 cooled 6 melts of about 101 atoms (starting temperature 3600 to 4500 K) at 78 to 98 K/ps, with its pressure corrected to DFT's, to 45% of their starting temperature, and then to 300 K in a few ps. VASP, in r²SCAN+rVV10 without spin, then relaxed each glass's atoms and volume at 0 K. Springs kept the hot anions from pairing. So fast a quench leaves more disorder than a real glass has, and the composition may really crystallise or unmix.", "cell": "Number 1 of 6. One cell's values scatter about the glass's.", "atoms_in_the_cell": {"Ca": 15, "O": 63, "P": 4, "Si": 19}, "structure": {"method": "A learned potential's quench, last relaxed in r²SCAN+rVV10 by our DFT code.", "cubic_cell_side_angstrom": 11.103, "positions_angstrom": {"Ca": [[5.13, 0.62, 2.55], [1.45, 1.85, 3.23], [7.52, 9.1, 3.8], [9.11, 7.69, 6.89], [0.89, 6.38, 8.66], [4.23, 1.22, 6.55], [5.12, 0.49, 9.56], [9.3, 4.32, 9.04], [4.24, 7.31, 9.23], [11.04, 5.93, 1.08], [6.04, 8.65, 0.69], [9.36, 3.28, 1.98], [1.61, 2.95, 7.1], [3.56, 4.44, 1.71], [9.38, 10.16, 9.12]], "O": [[0.6, 10.56, 0.95], [2.65, 9.0, 1.05], [10.17, 3.09, 7.07], [1.67, 9.89, 6.65], [1.63, 6.82, 10.81], [0.17, 4.36, 2.69], [2.2, 5.31, 7.07], [9.61, 8.68, 4.85], [8.01, 6.53, 8.71], [0.99, 10.42, 9.15], [0.87, 3.98, 9.15], [7.05, 6.61, 5.81], [9.02, 5.56, 1.94], [8.9, 1.45, 5.42], [4.25, 7.04, 0.39], [7.11, 7.45, 2.32], [2.36, 8.17, 8.46], [0.79, 1.7, 10.18], [6.87, 0.15, 4.07], [2.49, 3.86, 3.61], [8.51, 8.41, 10.47], [8.81, 4.65, 5.22], [4.38, 5.28, 8.33], [4.38, 6.05, 5.96], [5.37, 8.36, 4.94], [7.39, 6.28, 11.09], [3.54, 10.45, 4.85], [4.98, 2.89, 2.68], [1.97, 1.23, 5.45], [0.34, 3.95, 5.23], [1.95, 3.56, 0.35], [5.49, 7.96, 7.46], [4.98, 9.49, 2.73], [7.52, 2.63, 3.47], [2.87, 0.12, 10.72], [7.84, 2.14, 0.61], [0.43, 8.09, 3.01], [10.27, 5.62, 7.17], [8.08, 2.16, 7.88], [9.19, 0.0, 0.41], [6.23, 4.58, 4.48], [10.2, 0.5, 7.61], [6.65, 11.02, 0.97], [6.39, 2.04, 5.84], [5.47, 2.3, 8.31], [5.38, 10.66, 7.52], [1.3, 6.14, 4.45], [3.83, 3.59, 6.47], [5.66, 9.21, 9.63], [9.76, 9.98, 2.67], [2.74, 1.28, 8.37], [7.5, 0.44, 9.82], [2.33, 6.56, 2.11], [2.93, 8.16, 4.08], [9.83, 6.23, 10.28], [6.54, 4.79, 1.94], [7.74, 9.33, 7.7], [10.88, 8.47, 8.03], [0.76, 10.31, 4.25], [10.53, 3.61, 11.07], [2.81, 0.38, 2.19], [10.53, 1.4, 2.33], [6.95, 4.29, 7.05]], "P": [[7.74, 0.7, 0.18], [3.69, 5.0, 7.02], [0.81, 3.26, 10.5], [8.46, 6.95, 10.09]], "Si": [[1.93, 10.73, 5.33], [6.18, 9.38, 8.08], [10.17, 4.44, 6.12], [1.76, 7.29, 3.46], [1.22, 9.2, 8.05], [1.13, 4.61, 3.93], [7.26, 4.99, 5.63], [1.86, 0.63, 9.51], [4.21, 9.14, 4.08], [6.63, 2.7, 7.36], [9.36, 1.64, 6.98], [2.23, 10.56, 1.02], [2.73, 7.41, 0.7], [7.45, 1.49, 4.69], [10.67, 9.25, 3.82], [10.32, 0.0, 1.61], [6.28, 3.69, 3.11], [5.51, 7.2, 6.07], [7.56, 6.07, 1.65]]}}, "density": {"method": "The volume that VASP's r²SCAN+rVV10 gave after the learned potential's quench.", "known_error": "It was 4% from the measured density (root mean square) in 45 oxide glasses and dense films.", "g_per_cm3": 2.75}, "thermal_conductivity": {"method": "Calculated by the harmonic theory of Allen and Feldman, in r²SCAN+rVV10 without spin, by our plane-wave PAW DFT code. That relaxed the cell's atoms again at its volume, to 0.003 eV/Å, and found its force constants by perturbation theory, at 500 eV and Γ. They were interpolated to 4×4×4 wavevectors, with the long-ranged forces of the Born charges. A mode's diffusivity sums its couplings to the others by the heat flux, and we gave that sum's delta function a Gaussian's standard deviation of 1.3 meV, which is four spacings of the lower half of the modes. The modes have Bose–Einstein statistics, and the structure is frozen at every temperature. Anharmonicity, the long free paths of sound waves, any electrons' heat and a film's interfaces are left out.", "known_error": "It usually reads low, and it failed its check on films. For about 55 bulk oxide glasses at room temperature, it gave a median 0.8 of the measured value, and 0.65 to 1.1 for eight in ten. About a quarter of those were measured as diffusivities, which we multiplied by our own heat capacities. For 19 oxide and nitride films the median was 0.8 too, but that range was 0.5 to 1.6, and it predicted the changes between one laboratory's films no better than assuming none. In–Zn and In–Ga–Zn oxides read 0.45 to 0.75, and no oxide of Hf or Zr could be checked. Other temperatures are nearly unchecked, and the cold values can be much lower still, as Si₃N₄'s was at 100 K.", "cautions": ["Some of these results are doubtful; see the notes after them."], "at_300_k_w_per_m_k": 0.79, "along_x_y_and_z_at_300_k_w_per_m_k": [0.735, 0.881, 0.752], "by_temperature_w_per_m_k": {"100 K": 0.457, "150 K": 0.6, "200 K": 0.688, "250 K": 0.747, "300 K": 0.79, "400 K": 0.846, "500 K": 0.882, "600 K": 0.904}, "notes_on_the_results": {"cautions": ["In this cell, some interpolated modes away from Γ are imaginary, and are left out."]}}, "dielectric_response": {"method": "Perturbation theory in r²SCAN+rVV10 by our DFT code, on a shifted 2×2×2 mesh, with the ions' part from the harmonic modes at Γ. One soft mode can dominate that part in a cell.", "known_error": "These weren't themselves checked against measurements. In 356 oxide cells both constants were a median 2% above those of a method in VASP, whose static constant erred by about 25% against measured oxides. That one was 1.6 to 1.8 times too high for five of nine films with much La or Zr, and only 0.4 to 0.6 of the four highest measured constants, those of Nb₂O₅, SrTa₂O₆, LaLuO₃ and a bismuth borate.", "electronic_dielectric_constant": 2.58, "static_dielectric_constant": 8.53, "mean_born_charges_e": {"Ca": 2.37, "O": -1.72, "P": 3.29, "Si": 3.15}}, "run_times": ["r²SCAN+rVV10 relaxation, perturbation theory with a field and Allen–Feldman sums in our DFT code (101 atoms): 459 s on 16 vCPUs (AMD EPYC)."]}